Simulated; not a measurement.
{"formula": "MgZnSe2", "space_group": "Pna2_1", "property": "point defect", "of": {"defect": "Al on Mg's site"}, "method": {"name": "DD-RSH-CAM supercell at one k-point, with the atoms held where r²SCAN+rVV10 left them after a search in PBEsol, and corrected for its size", "program": "VASP 6.6.1, with our DFT code for the band gap and the permittivities, and pydefect 0.10.1 for the correction", "known_error": "Seventeen donors' levels were 0.19 eV from measured ones on average, but the six deeper than 0.1 eV were 0.4 off and the worst 1.7."}, "notes": ["Charges from +1 to −1 were calculated, in a supercell of 48 atoms whose images lie 9.7 Å apart. There, at one mean-value k-point, away from Γ, VASP relaxed ten defect structures with PBEsol, and then, with r²SCAN+rVV10, the best at each charge that the defect held. A relaxation stops, often at its first step in the second functional, once it is predicted to gain under 4 meV more in the first or 8 meV in the second, and that gain is counted. One that runs out of steps may have up to 50 meV left. The size correction (after Kumagai and Oba) uses a static permittivity of 7.7 to 8.1 by axis.", "Only the nearest neighbours are listed, so longer bonds may be left out.", "The remaining notes are on the crystal's structure and ground state.", "The gap in r²SCAN+rVV10 is typically 20 to 30% too narrow, by our tests."], "caution": "Some of these results are doubtful; see the notes after them.", "structure": {"cell": {"a": 7.081, "b": 8.201, "c": 6.677}, "sites": [["Mg", "4a", 0.0867, 0.1235, 0], ["Zn", "4a", 0.0802, 0.6258, 0.0021], ["Se", "4a", 0.0743, 0.6182, 0.3691], ["Se", "4a", 0.0912, 0.1324, 0.3847]], "relaxed_in": "r²SCAN+rVV10", "starting_structure": "a calculated one from the Alexandria database"}, "values": {"host_band_gap_eV": 3.91, "stable_charges": [1, -1], "further_charges_may_be_stable": true, "transition_levels": [{"charges": "+1/-1", "above_valence_band_eV": 3.85, "below_conduction_band_eV": 0.07}]}, "ground_state": {"method": "r²SCAN+rVV10", "program": "our DFT code", "energy_above_hull_meV_per_atom": 24, "magnetic_order": "none"}, "notes_on_the_results": {"notes": ["VASP then ran DD-RSH-CAM on three of the defect's structures and on the perfect cell, with the atoms held. Those are the states that were stable in r²SCAN or might become so, and the hybrid hasn't tested any other charge. The valence-band top is the perfect cell's highest level, moved by r²SCAN's step from its k-point to the true top, and the gap of 3.9 eV is DD-RSH-CAM's by our DFT code. DD-RSH-CAM's share of exact exchange falls from 100% at short range to 20% at long range, which is the inverse of the crystal's electronic permittivity, and is half way between at 0.4 Å.", "As the Fermi level rises through the gap, the defect's charge goes from +1 to −1. (+1/−1) lies 3.85 eV above the valence-band top and 0.07 eV below the conduction-band bottom. It takes more than one electron at once, but there the charge 0 lies 0.03 eV higher by a hydrogen-like estimate, so near that a negative U isn't shown.", "Counting from the valence-band top, the study from r²SCAN+rVV10's energies, in HSE06's gap of 3.1 eV, has (+1/0) shallow, about 0.041 eV from the conduction-band bottom by a hydrogen-like model.", "At a charge of +1, it has 4 Se at 2.42 Å, where Mg had 4 Se at 2.56 Å. At a charge of −1, it has 3 Se at 2.52 to 2.61 Å, 1 Mg at 2.83 Å and 1 Zn at 2.94 Å, where Mg had 4 Se at 2.56 Å (of which 1 Se is now 3.87 Å away), and lies 1.5 Å off the site.", "A charge of 0 came out stable in r²SCAN, and here its energy is only an estimate, so the level that skips it may be false.", "The level (+1/−1) lies so near the conduction-band bottom that the charge −1 may not be stable."]}, "run_times": {"this_property": ["Our DFT code, r²SCAN DFPT permittivity and Born charges with their ground state (16 atoms, 48 k-points, further k-points of its own for the field's response): 79 s on 16 vCPUs (AMD EPYC).", "Our DFT code, RPA@r²SCAN dielectric matrix at one q-point with its ground state (16 atoms, 2 k-points, 1,617 empty bands, 150 eV screening cutoff): 50 s on 16 vCPUs (AMD EPYC).", "Our DFT code, DD-RSH-CAM single point (16 atoms, 36 k-points): 2.3 min on 16 vCPUs (AMD EPYC).", "Our DFT code, r²SCAN single point, 2 runs (16 atoms): 19 s (36 k-points) and 34 s (96 k-points) on 4 vCPUs (AMD EPYC).", "Our DFT code, r²SCAN single point with band energies (16 atoms, 36 k-points, bands at 72 k-points): 19 s on 16 vCPUs (AMD EPYC).", "Our DFT code, r²SCAN single point with band energies (16 atoms, 36 k-points, bands at 5 k-points): 22 s on 4 vCPUs (AMD EPYC).", "Our DFT code, HSE06 single point (16 atoms, 36 k-points): 2.2 min on 16 vCPUs (AMD EPYC).", "Our DFT code, r²SCAN single point with band energies (16 atoms, 54 k-points, bands at 4 k-points): 27 s on 4 vCPUs (AMD EPYC).", "Our DFT code, r²SCAN DFPT Γ-point phonons, permittivity and Born charges with their ground state (16 atoms, 48 k-points, further k-points of its own for the field's response): 2.1 min on 16 vCPUs (AMD EPYC).", "pydefect, finite-size charge corrections, 16 runs: 2 to 5 s each on 4 vCPUs, summing to 59 s.", "Its runs, timed or not, include those on the perfect crystal, and the semilocal search for the defect's structures."]}}